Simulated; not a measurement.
{"formula": "AlSi2Te6", "space_group": "C2/c", "property": "plasma frequency and Fermi velocity", "method": {"name": "r²SCAN+rVV10", "program": "The DFT code and BoltzTraP2 26.3.1", "known_error": "In our tests on 28 metals, its plasma frequencies missed the measured ones by 13% in the median and were mostly too high, most of all in the magnets Fe and FeSn, at 1.7 and 2.6 times the measured."}, "notes": ["BoltzTraP2 interpolated the bands from 784 irreducible k-points. The sums over the Fermi surface are at 300 K, without spin–orbit coupling. The plasma frequency is Drude's, unscreened. All electrons are taken to have one mean free path λ, which isn't calculated. Correlations that make electrons heavier are left out."], "caution": "Some of these results are doubtful; see the notes after them.", "structure": {"cell": {"a": 14.037, "b": 11.979, "c": 7.426, "beta": 108.69}, "sites": [["Al", "4e", 0, 0.0622, 0.25], ["Si", "8f", 0.2425, 0.024, 0.2352], ["Te", "8f", 0.1034, 0.1178, 0.6478], ["Te", "8f", 0.1455, 0.2022, 0.2053], ["Te", "8f", 0.1319, 0.4886, 0.9403]], "relaxed_in": "r²SCAN+rVV10", "starting_structure": "a calculated one from the Alexandria database"}, "values": {"plasma_frequency_eV": 1.54, "rms_fermi_velocity_1e5_m_per_s": 3.31, "resistivity_times_mean_free_path_1e-16_ohm_m2": 71.8, "lowest_plasma_frequency_eV": 0.49, "highest_plasma_frequency_eV": 2.54, "resistivity_times_mean_free_path_along_best_axis_1e-16_ohm_m2": 27.2, "resistivity_times_mean_free_path_along_worst_axis_1e-16_ohm_m2": 504}, "ground_state": {"method": "r²SCAN+rVV10", "program": "dft", "energy_above_hull_meV_per_atom": 110, "magnetic_order": "none"}, "notes_on_the_results": {"notes": ["The plasma frequency is 2.54 eV along c, 0.65 along b and 0.49 normal to the bc plane, with a root mean square of 1.54. On their own k-mesh, these sums have 0.27 states per eV and atom at the Fermi level.", "The resistivity times λ is 27.2 × 10⁻¹⁶ Ω m² along c, 326 along b and 504 normal to the bc plane, with a harmonic mean of 71.8.", "Its free electrons move almost only along one direction. Such a metal often opens a gap by a Peierls distortion, which needs a larger cell or less symmetry than the relaxation allows."]}, "run_times": {"this_property": ["r²SCAN+rVV10 single point with band energies, 7 runs (18 atoms, 90 k-points): from 18 s (bands at 44 k-points) to 1.9 min (bands at 784 k-points) on 16 vCPUs (AMD EPYC), summing to 8.0 min.", "BoltzTraP2, band interpolation and Boltzmann transport, 4 runs (18 atoms, 6 bands): from 2 s (115 irreducible k-points) to 4 s (784 irreducible k-points) on 4 vCPUs (Intel Xeon), summing to 12 s.", "Together these used 2.1 vCPU-hours."]}}